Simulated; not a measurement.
{"formula": "TiWCr4", "space_group": "F-43m", "property": "electric field gradients and quadrupole couplings", "method": {"name": "r²SCAN", "program": "dft", "known_error": "In our tests on 74 crystals, 83 quadrupole couplings of various elements lay typically 10% from the measured ones, and within 25% four times in five, though small ones can be far off."}, "notes": ["The gradients are for atoms at rest. Vzz is the tensor's principal value of largest size. A coupling is the size of eQVzz/h, for the isotope's tabulated quadrupole moment Q (Stone, IAEA, INDC(NDS)-0833, 2021).", "Spin–orbit coupling is left out, which can move the gradients at and beside W. In our tests it moved some heavy elements' by next to nothing, and Bi's in Bi₂Se₃ by over half.", "The remaining notes are on the crystal's structure and ground state.", "r²SCAN puts the magnetic metals Cr, Fe and Co too low in energy beside many of their compounds, so one that has been made can seem unstable, most of all where that element is among its competing phases."], "structure": {"cell": {"a": 6.786}, "sites": [["Ti", "4a", 0, 0, 0], ["W", "4c", 0.25, 0.25, 0.25], ["Cr", "16e", 0.6248, 0.6248, 0.6248]], "relaxed_in": "r²SCAN", "starting_structure": "a calculated one from the Alexandria database"}, "values": {"sites": {"Ti": {"Vzz_1e21_V_per_m2": 0.0}, "W": {"Vzz_1e21_V_per_m2": 0.0}, "Cr": {"Vzz_1e21_V_per_m2": -2.06, "asymmetry": 0.0, "Vzz_axis": "along ⟨111⟩", "isotope": "53Cr", "quadrupole_coupling_size_MHz": 7.48, "highest_NQR_line_MHz": 3.74}}}, "ground_state": {"method": "r²SCAN", "program": "dft", "energy_above_hull_meV_per_atom": 162, "magnetic_order": "none"}, "notes_on_the_results": {"notes": ["Among the atoms of Cr, Vzz lies along 4 different directions.", "By Löwdin's projections, Cr's d orbitals hold 5.26 electrons, and dxy + dx²−y² − (dxz + dyz)/2 − dz² is −0.09, with z along the axis of Vzz. These counts move charge from anions to cations, so they compare only between sites with like neighbours, and to about 0.03 electron. A positive imbalance makes Vzz more positive, but uneven p orbitals, which aren't counted, often outweigh it."]}, "run_times": {"this_property": ["r²SCAN single point with electric field gradients, 2 runs (6 atoms): 13 s (13×13×13 k-mesh) and 24 s (17×17×17 k-mesh) on 4 vCPUs (AMD EPYC).", "r²SCAN single point (6 atoms, 11×11×11 k-mesh): 10 s on 4 vCPUs (AMD EPYC).", "Together these used 3.1 vCPU-minutes."]}}